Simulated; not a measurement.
{"formula": "ZrMoCr4", "space_group": "F-43m", "property": "magnetocrystalline anisotropy and orbital moments", "method": {"name": "r²SCAN with spin–orbit coupling, in the projected form, by second variation, summed by tetrahedra, without the spins' canting", "program": "dft", "known_error": "On 20 ferromagnetic metals in our tests, given their measured structures and orders, it had the measured easy direction for 16 and the anisotropy constant within a factor of two for 10, but another order can reverse its sign. r²SCAN has no unique form for spins that can tilt. On 60 random magnets with small cells, in the DFT code but with smearing, older PAW data and coarser k-meshes, the spin–orbit part in its multicollinear form, which we trust less, differed from the projected form's by a median of 21%, and had the other sign for 6."}, "notes": ["The anisotropy is for 0 K, and includes the dipolar energy. We haven't tested the orbital moments against measurements.", "The remaining notes are on the crystal's structure and ground state.", "r²SCAN puts the magnetic metals Cr, Fe and Co too low in energy beside many of their compounds, so one that has been made can seem unstable, most of all where that element is among its competing phases.", "r²SCAN can give a metal moments that are too large, or that the real one lacks, and can choose the wrong order."], "caution": "The crystal's structure or ground state is in some doubt; see the notes after the results.", "values": {"anisotropy_constant_MJ_per_m3": 0.4, "anisotropy_energy_meV_per_magnetic_atom": 0.053, "easy_axis": "c", "hard_axis": "a", "direction_is_clear_of_the_k_point_error": true, "orbital_moments_μB": {"spins along c": {"Cr": -0.017}, "spins along b": {"Cr": -0.016}}}, "structure": {"cell": {"a": 6.97}, "sites": [["Zr", "4a", 0, 0, 0], ["Mo", "4c", 0.25, 0.25, 0.25], ["Cr", "16e", 0.6246, 0.6246, 0.6246]], "relaxed_in": "r²SCAN", "starting_structure": "a calculated one from the Alexandria database"}, "ground_state": {"method": "r²SCAN", "program": "dft", "energy_above_hull_meV_per_atom": 277, "magnetic_order": "antiferromagnetic", "kind_of_order_is_decided_in_this_method": false}, "notes_on_the_results": {"notes": ["In the calculated order, spins are opposed in 2/3 of the Cr–Cr pairs at 2.46 Å. The real crystal's pattern can be another.", "Spin–orbit coupling is added to the collinear state by second variation. In r²SCAN the spin moments within atomic spheres are Cr ±1.04 μB.", "The easiest direction is c. Spins along b cost 0.053 meV per magnetic atom more, and along a, the hardest, 0.059. The barrier between the first two is K = 0.40 MJ/m³, to within about 0.06 from the k-points and how they are summed. The order has less symmetry than the crystal, and this is for the domain whose spins are reversed by the shortest step along [011] and kept by that along [110].", "In meV per magnetic atom, the energy along b less that along c is made of +0.050 from spin–orbit coupling in second variation with smearing, −0.003 from removing the smearing and +0.006 from the dipolar fields between the atoms (without a sample's shape). Half the change in each element's spin–orbit energy is Zr +0.007, Mo +0.024, Cr +0.016. That splits what two elements cause together equally between them, and would add up to the first part if second order were exact.", "Orbital moments are means over a site's atoms, projected on orthogonalised (Löwdin) atomic orbitals, in second variation, and positive where parallel to the atom's spin.", "The dipolar part is summed over the spin density of the run without spin–orbit coupling. It leaves out each atom's field on itself, taking an atom to be all the points that lie nearest to it.", "In its projected form, r²SCAN sees the spin density only along the direction that is being tested, so a tilt of the spins away from that direction has no exchange field. Symmetry lets the spins cant when they lie along some of these directions. The projected form leaves out the energy of that canting, which can exceed the whole anisotropy, and reverse its sign.", "The finest k-mesh has 1,728 points. The directions' energies are summed on it by tetrahedra, which have no smearing but converge more slowly with the k-mesh. The density, the spin and orbital moments and the elements' shares have a Gaussian smearing of 0.1 eV. The PAW data and the cutoff, of 528 eV, are the defaults of the DFT code.", "The remaining notes are on the crystal's structure and ground state.", "The magnetic order is undecided, since the lowest states are too close to rank with confidence.", "In its magnetic order, a distortion strains the crystal by up to 1.1%, which is averaged out in the structure that is given."]}, "run_times": {"this_property": ["r²SCAN single point (12 atoms, 216 k-points, spin-polarised): 91 s on 8 vCPUs (Intel Xeon).", "NumPy and SciPy, dipolar sum over the spin density: 7 s on 8 vCPUs (Intel Xeon).", "r²SCAN single point with force-theorem magnetic anisotropy, continued from the converged state (12 atoms, 216 k-points, 1,728-point k-mesh for the non-self-consistent bands, spin-polarised): 7.9 min on 8 vCPUs (Intel Xeon).", "Together these used 76 vCPU-minutes."]}}